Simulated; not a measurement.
{"formula": "ErFeO3", "space_group": "Pnma", "property": "the electronic and static permittivities, Born charges and optical vibrations at Γ", "method": {"name": "the dielectric response, starting from the crystal as relaxed in PBE+D3", "program": "our DFT code", "run_in": "PBE+D3", "as_run": ["Our DFT code calculated the response to a field and the vibrations at Γ by perturbation theory in PBE+D3, for the relaxed crystal, in its magnetic order."], "by_quantity": ["birefringence: PBE+D3, of the electrons alone, at long wavelengths; in size", "refractive index: PBE+D3, of the electrons alone, at long wavelengths"], "in_general": "Perturbation theory gives the electronic permittivity and, except in most magnets, the Born charges. Where it can't take the ground state's functional, another stands in. Harmonic vibrations give the ions' part. Against measurements, r²SCAN's electronic permittivity was typically 5% off (HSE06's 2%), at worst 31% high or 66% low, and the top frequency 3%. Across 120 crystals, r²SCAN's static permittivity was typically 4% off below 20, and 21% above. Our DFT code gives the electrons' response and force constants. A repeat uses VASP. Our own scripts take slopes where runs give only forces or Berry phases, impose symmetry and sum rules, find the modes, and apply Gonze and Lee's formulas.", "caveats": ["In our tests r²SCAN's ε∞ was 7% above measurement in GaAs, but 29% in Cu₂O, whose band edge has d states.", "Our PAW files hold the 4f electrons of Er in the core, as those of a trivalent ion, so its 4f moments and levels are left out unless a method treats that shell by name."]}, "notes": ["Our DFT code calculated the response to a field and the vibrations at Γ by perturbation theory in PBE+D3, for the relaxed crystal, in its magnetic order."], "caution": "Some of these results are doubtful; see the notes after them.", "structure": {"cell": {"a": 5.609, "b": 7.551, "c": 5.206}, "sites": [["Er", "4c", 0.0756, 0.25, 0.4776], ["Fe", "4a", 0, 0, 0], ["O", "4c", 0.457, 0.25, 0.6191], ["O", "8d", 0.1921, 0.5602, 0.6898]], "relaxed_in": "PBE+D3", "starting_structure": "a measured one from the Crystallography Open Database"}, "values": {"electronic_permittivity": 12.68, "static_permittivity": 50.2, "refractive_index": 3.561, "birefringence": 0.261, "lowest_optical_vibration_at_Γ_in_cm⁻¹": 63, "highest_vibration_at_Γ_without_the_longitudinal_shift_in_cm⁻¹": 558, "highest_vibration_at_Γ_with_the_longitudinal_shift_in_cm⁻¹": 562}, "notes_on_the_results": {"notes": ["Electronic permittivity ε∞, with the ions held: 13.50 along a, 12.90 along b and 11.65 along c, with a mean of 12.68. Well below the gap and above the vibrations, the mean gives a refractive index of 3.561, and the birefringence is 0.261. In PBE+D3, whose gaps are usually too narrow, the least direct gap is only 0.51 eV, so the index and the figures that follow from it may be too large. In our tests r²SCAN's ε∞ was 7% above measurement in GaAs, but 29% in Cu₂O, whose band edge has d states.", "Born charges in e, as means over directions: Er +3.85 (principal values +3.58, +3.69 and +4.28), Fe +5.13, O1 −3.00 (principal values −3.90, −2.96 and −2.14), O2 −2.99 (principal values −4.04, −2.57 and −2.36).", "Static permittivity, with the ions free and the cell held: 51.4 along a, 55.7 along b and 43.3 along c, with a mean of 50.2. Of the 37.5 that the ions add to the mean, 5.90 comes from the vibration at 204 cm⁻¹ (kinetic energy 61% Fe and 35% O), 5.72 from that at 215 cm⁻¹ (66% O, 23% Fe and 12% Er) and 4.69 from that at 137 cm⁻¹ (48% O, 28% Er and 24% Fe). The lowest vibration that adds 0.1 or more is at 95 cm⁻¹ (75% Er and 22% Fe), and adds 0.24. The polar vibrations' mean frequency, weighted by what each adds and taken over inverse squares, is 192 cm⁻¹.", "Optical vibrations at Γ, without the longitudinal shift, run from 63 to 558 cm⁻¹, and number 57. The lowest one's kinetic energy is 76% Er and 15% O, and the highest one's 100% O. With the field that a long polar wave brings, the highest frequency in any direction is 562 cm⁻¹, and that vibration's kinetic energy is 90% O."], "on_the_method": {"caveats": ["In PBE+D3, whose gaps are usually too narrow, the least direct gap is only 0.51 eV, so the index and the figures that follow from it may be too large."]}}, "run_times": {"this_calculation": ["Our DFT code, PBE+D3 DFPT Γ-point phonons, permittivity and Born charges with their ground state (20 atoms, 180 k-points, 1,152-point k-mesh for the field's response in a reduced basis, spin-polarised): 17 min on 32 vCPUs (AMD EPYC)."]}}